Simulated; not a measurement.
{"material": "amorphous La₀.₇Sr₀.₃O₁.₃₅ on 4H-SiC", "family": "amorphous insulators on GaN and silicon carbide", "design": {"channel": "4H-SiC", "host": "La", "guest": "Sr", "share": 0.3, "nitrogen": 0}, "what": "band alignment of amorphous La₀.₇Sr₀.₃O₁.₃₅ on 4H-SiC(0001)", "method": "The line-up is the mean of 10 stacks in r²SCAN, and the insulator's edges are the median of 6 vibrating cells in dielectric-dependent PBE0. All were quenched with the learned potential PET-MAD. The channel's edges are HSE06's, with spin–orbit coupling. The code is our DFT code, but for the channel's lattice and spin–orbit shift and the permittivity, which are VASP's. The interfaces are abrupt, with no interlayer. A stack has a gap if r²SCAN gives it over 0.3 eV at its one k-point. The others are averaged in, and the barriers are unsound if they are the majority. The optical permittivity is from r²SCAN in VASP.", "check_against_measurements": {"summary": "Barriers for holes were compared with 18 photoemission values from three groups, mostly of simple oxides on GaN. A change of insulator within one group's values was 0.63 eV off, against 1.03 eV for predicting no change, but among the metal oxides alone it was hardly better than predicting no change. Barriers for electrons failed the same check (1.6 eV off, no better than no change), and oxynitrides, the interface's own dipole and the other properties are unchecked.", "properties": {"barrier for holes": {"bar": "missed, with an error in a change of 0.63 eV, where 0.5 was allowed and predicting no change gives 1.03", "least_change_taken_as_resolved": "0.65 eV"}}, "failed": {"barrier for electrons": "an error in a change of 1.63 eV, against a bar of 0.50 and 1.60 for predicting no change"}}, "known_limit": "Against 12 measured cases on GaN and SiC, ten of this method's conduction edges were within about 0.8 eV, as often high as low. MgO's was about 3 eV too low, and that of an oxide of Al and Ti 1.5 eV too high. So a change in the barrier for electrons between insulators was no better than predicting none.", "caveats": ["By our own rule, a cell is partly crystallised if its cations' strongest Bragg peak is over half a perfect crystal's. Glassy ones have 0.15 to 0.4 of it, and some lie between.", "The hybrid's gaps of these glasses can miss those of real films by about 2 eV either way. Silica's is 9.9 eV against a measured 8.9 (Afanas'ev and Stesmans, 2000), and MgO's barriers on GaN are 2.3 eV for holes and 0.1 for electrons, against a measured 1.2 and 2.8 (Supardan and colleagues, 2019)."], "percent_of_stacks_with_a_gap": 100.0, "channel_gap_ev": 3.137, "values": {"electron_barrier_ev": -0.327, "hole_barrier_ev": 1.951, "insulator_gap_ev": 4.761, "density_g_cm3": 5.255, "optical_permittivity": 3.734}, "standard_errors_of_sampling": {"electron_barrier_ev": 0.206, "hole_barrier_ev": 0.186, "insulator_gap_ev": 0.12, "density_g_cm3": 0.058, "optical_permittivity": 0.047}, "partly_crystallised_but_counted_with_the_rest": {"stacks": "0 of 10", "cells_of_the_glass": "0 of 6"}, "definitions": "The barrier for holes is the channel's valence edge less the insulator's, and that for electrons is the insulator's conduction edge less the channel's. By our own rule, the glass's valence edge passes over one filled level for every 20 anions, which in oxides usually puts it 0.2 to 0.7 eV under the highest, and with nitrogen can put it further. Its conduction edge passes over up to as many empty levels that are spread over fewer than ten atoms.", "run_times": ["r²SCAN and HSE06 on the channel's crystal in our DFT code (8 atoms): 8 s on 16 vCPUs (Intel Xeon).", "melt, quench and vibrations of the glass with PET-MAD, 6 runs (94 atoms): 1,243 to 1,308 s each on 4 vCPUs (AMD EPYC).", "r²SCAN relaxation of the glass in our DFT code, 6 runs (94 atoms): 327 to 1,416 s each on 16 vCPUs (Intel Xeon).", "levels of the glass in our DFT code, once with HSE06 and twice with dielectric-dependent PBE0, 6 runs (94 atoms): 475 to 871 s each on 16 vCPUs (Intel Xeon).", "melt and quench of the insulator on the channel with PET-MAD, 10 runs (267 atoms): 1,314 to 2,033 s each on 16 vCPUs (AMD EPYC).", "r²SCAN relaxation of the stack in our DFT code, 10 runs (363 atoms): 246 to 812 s each on 16 vCPUs (Intel Xeon)."]}